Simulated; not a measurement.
{"formula": "CoAl", "space_group": "Pm-3m", "property": "cell", "units": {"volume": "Å³ per atom", "a": "Å"}, "notes": ["A calculated cell leaves out zero-point and thermal expansion, unless its method names them.", "The starting structure is a calculated one from the Open Quantum Materials Database, with 2 atoms in the primitive cell.", "Each ground state has the lowest of a few collinear magnetic orders, which needn't be the real crystal's.", "A method without structure_from relaxed the crystal itself. Its time sums all of its runs on this crystal, with any search of magnetic orders. A method with structure_from starts from that ground state, whose runs its time leaves out, and so does one with relaxed_again_from, which then relaxes the crystal by its own method. Runs on elements and free atoms, which many crystals share, are mostly left out too. Machines differ, so like runs' times can differ severalfold. K-points are counted before symmetry."], "calculated": {"learned potentials": [{"method": "MACE-MPA-0 (a learned potential that was trained on PBE), at its own relaxed structure and not DFT's", "program": "UPET 0.3.1; MACE 0.3.16; ASE 3.30", "calculation": "a look by learned potentials", "values": {"volume": 11.57}, "vCPU_hours": 0.21, "longest_run": "The learned potentials MACE-MPA-0, PET-MAD, PET-OMat and PET-OMATPES, relaxation in each (11 atoms): 26 s on 4 vCPUs (AMD EPYC)", "time_is_shared_with": ["PET-OMATPES", "PET-OMat"]}, {"method": "PET-OMat (a learned potential that was trained on PBE), at its own relaxed structure and not DFT's", "program": "UPET 0.3.1; MACE 0.3.16; ASE 3.30", "calculation": "a look by learned potentials", "values": {"volume": 11.58}, "vCPU_hours": 0.21, "longest_run": "The learned potentials MACE-MPA-0, PET-MAD, PET-OMat and PET-OMATPES, relaxation in each (11 atoms): 26 s on 4 vCPUs (AMD EPYC)", "time_is_shared_with": ["PET-OMATPES", "MACE-MPA-0"]}, {"method": "PET-OMATPES (a learned potential that was trained on r²SCAN), at its own relaxed structure and not DFT's", "program": "UPET 0.3.1; MACE 0.3.16; ASE 3.30", "calculation": "a look by learned potentials", "values": {"volume": 11.22}, "vCPU_hours": 0.21, "longest_run": "The learned potentials MACE-MPA-0, PET-MAD, PET-OMat and PET-OMATPES, relaxation in each (11 atoms): 26 s on 4 vCPUs (AMD EPYC)", "time_is_shared_with": ["PET-OMat", "MACE-MPA-0"]}], "the local density approximation": [{"method": "LDA", "program": "our DFT code", "values": {"volume": 10.9, "a": 2.794}, "magnetic_order": "none", "vCPU_hours": 0.06, "longest_run": "Our DFT code, LDA relaxation (2 atoms, 9,826 k-points, 4 steps): 7 s on 4 vCPUs (AMD EPYC)"}], "GGAs": [{"method": "AM05", "program": "VASP 6.6.1", "values": {"volume": 11.24, "a": 2.823}, "magnetic_order": "none"}, {"method": "BLYP", "program": "our DFT code", "values": {"volume": 11.91, "a": 2.878}, "magnetic_order": "none", "vCPU_hours": 0.068, "longest_run": "Our DFT code, BLYP single point (4 atoms, 1,728 k-points, spin-polarised, light settings): 7 s on 4 vCPUs (AMD EPYC)"}, {"method": "PBE", "program": "VASP 6.6.1", "values": {"volume": 11.61, "a": 2.853}, "magnetic_order": "none"}, {"method": "PBE", "program": "our DFT code", "values": {"volume": 11.6, "a": 2.852}, "magnetic_order": "none", "vCPU_hours": 0.062, "longest_run": "Our DFT code, PBE relaxation (2 atoms, 9,826 k-points, 5 steps): 7 s on 4 vCPUs (AMD EPYC)"}, {"method": "PBEsol", "program": "our DFT code", "values": {"volume": 11.24, "a": 2.823}, "magnetic_order": "none", "vCPU_hours": 0.068, "longest_run": "Our DFT code, PBEsol relaxation (2 atoms, 9,826 k-points, 5 steps): 7 s on 4 vCPUs (AMD EPYC)"}, {"method": "PBEsol", "program": "VASP 6.6.1", "values": {"volume": 11.26, "a": 2.824}, "magnetic_order": "none"}, {"method": "revPBE", "program": "our DFT code", "values": {"volume": 11.8, "a": 2.868}, "magnetic_order": "none", "vCPU_hours": 0.064, "longest_run": "Our DFT code, revPBE relaxation (2 atoms, 4,000 k-points, 5 steps): 6 s on 4 vCPUs (AMD EPYC)"}, {"method": "RPBE", "program": "our DFT code", "values": {"volume": 11.87, "a": 2.874}, "magnetic_order": "none", "vCPU_hours": 0.067, "longest_run": "Our DFT code, RPBE single point (4 atoms, 1,728 k-points, spin-polarised, light settings): 7 s on 4 vCPUs (AMD EPYC)"}, {"method": "PBEsol, at 300 K with vibrations, on the crystal relaxed again in that", "program": "Our DFT code; the learned potential PET-OMAD; the learned potential PET-MAD; the learned potential PET-OMat", "relaxed_again_from": "r²SCAN", "calculation": "quasi-harmonic phonons", "notes": ["Learned potentials only chose its wavevectors and screened its stability."], "values": {"volume": 11.37}, "details": {"volume": "and 11.24 without them"}, "vCPU_hours": 0.33, "longest_run": "Our DFT code, PBEsol single point (8 atoms, 288 k-points): 15 s on 4 vCPUs (AMD EPYC)"}], "GGAs with dispersion forces": [{"method": "BEEF-vdW", "program": "VASP 6.6.1", "values": {"volume": 11.67, "a": 2.858}, "magnetic_order": "none"}, {"method": "optB86b-vdW", "program": "VASP 6.6.1", "values": {"volume": 11.41, "a": 2.836}, "magnetic_order": "none"}, {"method": "optB88-vdW", "program": "VASP 6.6.1", "values": {"volume": 11.51, "a": 2.845}, "magnetic_order": "none"}, {"method": "PBE+D3", "program": "our DFT code", "values": {"volume": 11.2, "a": 2.819}, "magnetic_order": "none", "vCPU_hours": 0.064, "longest_run": "Our DFT code, PBE+D3 relaxation (2 atoms, 9,826 k-points, 5 steps): 7 s on 4 vCPUs (AMD EPYC)"}, {"method": "rev-vdW-DF2", "program": "VASP 6.6.1", "values": {"volume": 11.42, "a": 2.837}, "magnetic_order": "none"}, {"method": "revPBE+D3", "program": "our DFT code", "values": {"volume": 11.03, "a": 2.805}, "magnetic_order": "none", "vCPU_hours": 0.068, "longest_run": "Our DFT code, revPBE+D3 relaxation (2 atoms, 9,826 k-points, 4 steps): 8 s on 4 vCPUs (AMD EPYC)"}, {"method": "rVV10", "program": "VASP 6.6.1", "values": {"volume": 11.69, "a": 2.86}, "magnetic_order": "none"}, {"method": "vdW-DF-cx", "program": "VASP 6.6.1", "values": {"volume": 11.33, "a": 2.83}, "magnetic_order": "none"}, {"method": "vdW-DF2", "program": "VASP 6.6.1", "values": {"volume": 12.09, "a": 2.891}, "magnetic_order": "none"}, {"method": "vdW-DF3-opt2", "program": "VASP 6.6.1", "values": {"volume": 11.38, "a": 2.834}, "magnetic_order": "none"}], "meta-GGAs": [{"method": "LAK", "program": "VASP 6.6.1", "values": {"volume": 11.98, "a": 2.883}, "magnetic_order": "antiferromagnetic"}, {"method": "MS2", "program": "VASP 6.6.1", "notes": ["In our tests on magnetic metals, MS2's runs in VASP on one structure settled in states up to 0.17 eV per atom apart."], "values": {"volume": 11.42, "a": 2.837}, "magnetic_order": "antiferromagnetic"}, {"method": "OFR2", "program": "VASP 6.6.1", "values": {"volume": 11.2, "a": 2.819}, "magnetic_order": "none"}, {"method": "revTPSS", "program": "VASP 6.6.1", "values": {"volume": 11.23, "a": 2.821}, "magnetic_order": "none"}, {"method": "r²SCAN", "program": "our DFT code", "values": {"volume": 11.38, "a": 2.834}, "magnetic_order": "antiferromagnetic", "vCPU_hours": 0.24, "longest_run": "Our DFT code, r²SCAN relaxation (4 atoms, 5,488 k-points, spin-polarised, 5 steps): 16 s on 16 vCPUs (Intel Xeon)"}, {"method": "r²SCAN", "program": "VASP 6.6.1", "values": {"volume": 11.35, "a": 2.831}, "magnetic_order": "antiferromagnetic"}, {"method": "r²SCAN+D3", "program": "our DFT code", "values": {"volume": 11.19, "a": 2.818}, "magnetic_order": "antiferromagnetic", "vCPU_hours": 0.26, "longest_run": "Our DFT code, r²SCAN+D3 relaxation (4 atoms, 5,488 k-points, spin-polarised, 5 steps): 17 s on 16 vCPUs (Intel Xeon)"}, {"method": "r²SCAN+D4", "program": "our DFT code", "values": {"volume": 11.26, "a": 2.824}, "magnetic_order": "antiferromagnetic", "vCPU_hours": 0.39, "longest_run": "Our DFT code, r²SCAN+D4 relaxation (4 atoms, 5,488 k-points, spin-polarised, 5 steps): 27 s on 16 vCPUs (Intel Xeon)"}, {"method": "r²SCAN+rVV10", "program": "our DFT code", "values": {"volume": 11.3, "a": 2.828}, "magnetic_order": "antiferromagnetic", "vCPU_hours": 0.32, "longest_run": "Our DFT code, r²SCAN+rVV10 single point with band energies (4 atoms, 5,488 k-points, bands at 405 k-points, spin-polarised): 21 s on 16 vCPUs (Intel Xeon)"}, {"method": "r²SCAN-L", "program": "VASP 6.6.1", "values": {"volume": 11.32, "a": 2.829}, "magnetic_order": "none"}, {"method": "r²SCAN, at 300 K with vibrations", "program": "Our DFT code; the learned potential PET-OMat", "structure_from": "r²SCAN", "calculation": "quasi-harmonic phonons", "magnetic_order_of_its_ground_state": "antiferromagnetic", "notes": ["Learned potentials only chose its wavevectors and screened its stability."], "values": {"volume": 11.51}, "details": {"volume": "and 11.38 without them"}, "vCPU_hours": 1.8, "longest_run": "Our DFT code, r²SCAN single point (12 atoms, 192 k-points, spin-polarised): 52 s on 16 vCPUs (Intel Xeon)"}], "hybrid functionals": [{"method": "B3LYP", "program": "our DFT code", "values": {"volume": 11.82, "a": 2.87}, "magnetic_order": "antiferromagnetic", "vCPU_hours": 7.6, "longest_run": "Our DFT code, B3LYP relaxation (4 atoms, 1,024 k-points, spin-polarised, 5 steps): 10 min on 16 vCPUs (Intel Xeon)"}, {"method": "HSE06", "program": "our DFT code", "values": {"volume": 11.91, "a": 2.877}, "magnetic_order": "antiferromagnetic", "vCPU_hours": 7.8, "longest_run": "Our DFT code, HSE06 relaxation (4 atoms, 1,024 k-points, spin-polarised, 5 steps): 14 min on 16 vCPUs (Intel Xeon)"}, {"method": "HSE06+D3", "program": "our DFT code", "values": {"volume": 11.19, "a": 2.818}, "magnetic_order": "antiferromagnetic", "vCPU_hours": 6.9, "longest_run": "Our DFT code, HSE06+D3 relaxation (4 atoms, 1,024 k-points, spin-polarised, 5 steps): 8.0 min on 16 vCPUs (Intel Xeon)"}, {"method": "HSEsol", "program": "our DFT code", "values": {"volume": 11.39, "a": 2.835}, "magnetic_order": "antiferromagnetic", "vCPU_hours": 8.3, "longest_run": "Our DFT code, HSEsol relaxation (2 atoms, 2,048 k-points, spin-polarised, 4 steps): 8.4 min on 16 vCPUs (Intel Xeon)"}, {"method": "PBE0", "program": "our DFT code", "values": {"volume": 11.86, "a": 2.873}, "magnetic_order": "antiferromagnetic", "vCPU_hours": 6.0, "longest_run": "Our DFT code, PBE0 relaxation (4 atoms, 1,024 k-points, spin-polarised, 5 steps): 9.9 min on 16 vCPUs (AMD EPYC)"}, {"method": "r²SCAN0", "program": "our DFT code", "values": {"volume": 12.31, "a": 2.909}, "magnetic_order": "antiferromagnetic", "vCPU_hours": 13, "longest_run": "Our DFT code, r²SCAN0 relaxation (4 atoms, 1,024 k-points, spin-polarised, 7 steps): 20 min on 16 vCPUs (Intel Xeon)"}, {"method": "r²SCANh", "program": "our DFT code", "values": {"volume": 11.58, "a": 2.85}, "magnetic_order": "antiferromagnetic", "vCPU_hours": 7.2, "longest_run": "Our DFT code, r²SCANh relaxation (4 atoms, 1,024 k-points, spin-polarised, 5 steps): 12 min on 16 vCPUs (Intel Xeon)"}]}, "without_a_value": [{"methods": ["PBE+U in our DFT code"], "why": "Our set-up doesn't run it: PBE+U's Hubbard U and elements' energies were fitted to oxides, and don't hold in an alloy."}, {"methods": ["SCAN in VASP"], "why": "Our set-up doesn't run it."}, {"methods": ["AFQMC on the volume, on r²SCAN in our DFT code"], "why": "Our set-up doesn't run it: As it's set up here, AFQMC walks closed shells at one k-point, so it takes only an insulator without moments, and this crystal isn't one."}]}